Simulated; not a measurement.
{"formula": "Ti3Nb2Rh2", "space_group": "I4/mmm", "property": "orbital make-up of the electronic states", "method": {"name": "r²SCAN, with Löwdin's projections of the states", "program": "our DFT code", "known_error": "In our tests on 61 crystals, our DFT code and VASP agreed within 0.05 eV on a centre and 1 point on a share nine times in ten, but another choice of orbitals often changes a share by 10 to 60% of itself, and typically moves a centre by 0.1 eV, or by 0.3 for an early metal's d and 0.7 for a metal's p."}, "notes": ["Our DFT code projects the states on free atoms' orbitals, made orthogonal by Löwdin's method, and our own script averages over energy, so counts and shares are approximate.", "A shell's centre is the mean energy of the middle 80% of its filled states, over all its element's atoms, and its marks are the means around their 10% and 90% points. Its count includes its share of the bonds, so a formally empty shell has one too.", "Energies are from the Fermi level, and states are counted down to −12 eV, or −17 for Ti 3d and Nb 4d. A shell may have gaps between its marks, so its centre is a mean and needn't be a level. Weight in a distant band can pull a mark far out, and the centre too.", "Densities of states are of both spins, and are converged to about 5%, except beside narrow peaks and in dips. Those at the Fermi level are averaged over about 0.1 eV, so beside a steep edge they take in its tail.", "The rest of the states lies in shells that aren't named, such as most elements' outer s, or in no orbital, as between the atoms. Most metals' empty p shells aren't projected on, so their neighbours' counts and shares take in part of that weight."], "structure": {"cell": {"a": 3.155, "c": 22.313}, "sites": [["Ti", "2a", 0, 0, 0], ["Ti", "4e", 0, 0, 0.1379], ["Nb", "4e", 0, 0, 0.2871], ["Rh", "4e", 0, 0, 0.4338]], "relaxed_in": "r²SCAN", "starting_structure": "a calculated one from the Alexandria database"}, "values": {"filled_shells": {"Ti 3d": {"electrons_per_atom": 2.8, "centre_eV": -2.07, "lower_mark_eV": -4.3, "upper_mark_eV": -0.3}, "Nb 4d": {"electrons_per_atom": 4.4, "centre_eV": -1.73, "lower_mark_eV": -3.4, "upper_mark_eV": -0.4}, "Rh 4d": {"electrons_per_atom": 8.3, "centre_eV": -3.35, "lower_mark_eV": -4.6, "upper_mark_eV": -1.8}}, "states_at_the_fermi_level_per_eV_per_atom": 0.73, "mean_states_per_eV_per_atom_in_ranges_from_the_fermi_level": {"−1.5 to 0 eV": 0.96, "−0.3 to 0 eV": 0.91, "0 to 0.3 eV": 0.77, "0 to 1.5 eV": 1.25}, "shares_at_the_fermi_level_percent": {"Ti 3d": 42, "Nb 4d": 27, "Rh 4d": 17, "the rest": 14}, "states_at_the_fermi_level_per_eV_per_atom_of_its_element": {"Ti 3d": 0.71, "Nb 4d": 0.69, "Rh 4d": 0.43}}, "ground_state": {"method": "r²SCAN", "program": "our DFT code", "energy_above_hull_meV_per_atom": 29, "magnetic_order": "none"}, "notes_on_the_results": {"notes": ["Within 1.5 eV of the Fermi level the density of states, per eV and atom and averaged over about 0.1 eV, is highest (1.76) at +1.20 eV. Within 1.5 eV of the Fermi level it is lowest (0.70) at +0.05 eV."]}, "run_times": {"this_property": ["Our DFT code, r²SCAN single point with density of states (7 atoms, 11×11×11 k-mesh, 21×21×21 k-mesh for the density of states): 31 s on 16 vCPUs (AMD EPYC)."]}}